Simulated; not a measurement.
{"formula": "SO3", "space_group": "Ama2", "property": "band gap under pressure", "method": {"name": "r²SCAN+rVV10, from cells of slightly less and more volume with the shape and atoms relaxed, at 0 K", "program": "dft", "known_error": "In our tests of r²SCAN on nine mostly stiff crystals without moments, the gap's dE/d ln V was on average 1.0 eV from the measured one and its dE/dP 7 meV per GPa, though a soft crystal's error per GPa can be many times that."}, "notes": ["Its molecules, chains or layers are only weakly bound to one another, so the modulus, and any slope per GPa, is rough.", "The remaining notes are on the crystal's structure and ground state.", "The gap in r²SCAN+rVV10 is typically 20 to 30% too narrow, by our tests."], "caution": "Some of these results are doubtful; see the notes after them.", "values": {"gap_slope_with_pressure_meV_per_GPa": 8.6, "gap_slope_with_log_volume_eV": -0.16, "least_direct_gap_slope_with_log_volume_eV": -0.97, "hydrostatic_bulk_modulus_GPa": 18.2}, "structure": {"cell": {"a": 4.78, "b": 8.93, "c": 4.71}, "sites": [["S", "4b", 0.25, 0.0951, 0], ["O", "4a", 0, 0, 0.1497], ["O", "4b", 0.25, 0.075, 0.7039], ["O", "4b", 0.25, 0.235, 0.1385]], "relaxed_in": "r²SCAN+rVV10", "starting_structure": "a calculated one from the Open Quantum Materials Database"}, "ground_state": {"method": "r²SCAN+rVV10", "program": "dft", "energy_above_hull_meV_per_atom": 34, "band_gap_eV": 5.29, "magnetic_order": "none"}, "notes_on_the_results": {"notes": ["With 2% less and more volume (steps of 0.02 in ln V), and the shape and atoms relaxed, the pressure changes by +0.40 and −0.33 GPa, which is a bulk modulus of 18.2 GPa. Each 1% of volume changes a by 0.02%, b by 0.56% and c by 0.41%.", "The r²SCAN+rVV10 gap changes by +3 meV when squeezed and by −3 meV when stretched, so dE/d ln V is −0.16 eV and dE/dP is 8.6 meV per GPa.", "The least direct gap changes by +20 meV when squeezed and by −18 meV when stretched, so its dE/d ln V is −0.97 eV and its dE/dP is 53.0 meV per GPa.", "A small strain leads to a lower energy, so the structure may be unstable, and these results are for it with its symmetry kept.", "A slope of under 1 eV in the volume is within the method's error, so even its sign is unsure.", "The remaining notes are on the crystal's structure and ground state.", "The crystal lies 34 meV per atom above another structure of this formula, a measured one (COD 9010982) in space group P2_1/c."]}, "run_times": {"this_property": ["r²SCAN+rVV10 relaxation in a fixed cell, 6 runs (8 atoms, 448 k-points): from 6 s (1 step) to 21 s (5 steps) on 16 vCPUs, summing to 62 s.", "r²SCAN+rVV10 single point with band energies, 3 runs (8 atoms, 96 k-points, bands at 63 k-points): 7 to 8 s each on 4 vCPUs (Intel Xeon), summing to 23 s.", "Together these used 18 vCPU-minutes."]}}